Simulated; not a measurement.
{"formula": "BiTiAsO5", "space_group": "P-1", "property": "spin–orbit splittings at the band edges", "method": {"name": "r²SCAN with spin–orbit coupling", "program": "dft", "known_error": "In our tests on 11 semiconductors with no atom heavier than tellurium, r²SCAN's split-off energies were typically 5% under the measured ones (in Carrier and Wei, arXiv:cond-mat/0403409), while its gaps are usually too narrow, and its spin splittings have had only one test against measurement (Sakano et al., arXiv:1205.3005)."}, "notes": ["The bands, and so the gap, were made self-consistent with spin–orbit coupling, with no atom moved.", "The crystal has an inversion, which with time reversal keeps every level twofold, so no band's spins are split.", "Coordinates of k are in the reciprocal axes of the conventional cell.", "The remaining notes are on the crystal's structure and ground state.", "Without spin–orbit coupling, a wide gap in r²SCAN+rVV10 of an oxide of Bi is typically within about 10% of the measured edge of absorption."], "caution": "The crystal's structure or ground state is in some doubt; see the notes after the results.", "structure": {"cell": {"a": 5.085, "b": 6.708, "c": 7.444, "alpha": 69.3, "beta": 77.16, "gamma": 70.77}, "sites": [["Bi", "2i", 0.0667, 0.1798, 0.2544], ["Ti", "2i", 0.348, 0.1609, 0.6421], ["As", "2i", 0.3179, 0.6083, 0.1881], ["O", "2i", 0.0458, 0.8285, 0.2552], ["O", "2i", 0.2241, 0.3817, 0.3764], ["O", "2i", 0.2727, 0.949, 0.5059], ["O", "2i", 0.3967, 0.3892, 0.7142], ["O", "2i", 0.4817, 0.9325, 0.8399]], "relaxed_in": "r²SCAN+rVV10", "starting_structure": "a calculated one from the Open Quantum Materials Database"}, "values": {"r²SCAN_gap_without_the_coupling_eV": 2.57, "r²SCAN_gap_with_the_coupling_eV": 2.46, "valence_top_at": "near k = (0.08, 0.42, −0.04)", "conduction_bottom_at": "near k = (0.42, 0.42, 0.63)", "valence_spin_splitting_meV": 0, "valence_spin_splitting_coefficient_α_eV_Å": 0, "conduction_spin_splitting_meV": 0, "conduction_spin_splitting_coefficient_α_eV_Å": 0}, "ground_state": {"method": "r²SCAN+rVV10", "program": "dft", "energy_above_hull_meV_per_atom": 73, "magnetic_order": "none"}, "notes_on_the_results": {"notes": ["Without the coupling, neither edge is a threefold level that lies clear of the other bands, so no split-off energy is given.", "The remaining notes are on the crystal's structure and ground state.", "Started from a learned potential's guess instead, DFT relaxes the crystal into another form, with space group P-1 and 13.48 Å³ per atom, which is 25 meV per atom lower, and which the energy above the hull doesn't count."]}, "run_times": {"this_property": ["r²SCAN single point (16 atoms, 48 k-points): 14 s on 4 vCPUs (AMD EPYC).", "r²SCAN single point (16 atoms, 192 k-points): 11 s on 16 vCPUs (AMD EPYC).", "r²SCAN single point with band energies, 2 runs (16 atoms, 48 k-points): 6 s (bands at 45 k-points) and 9 s (bands at 154 k-points) on 16 vCPUs (AMD EPYC).", "r²SCAN single point with band energies (16 atoms, 48 k-points, bands at 15 k-points): 13 s on 4 vCPUs (AMD EPYC).", "r²SCAN+SOC single point with band energies (16 atoms, 48 k-points, with a search for the band edges over many further k-points): 18 s on 16 vCPUs (AMD EPYC).", "Together these used 14 vCPU-minutes."]}}